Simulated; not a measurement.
{"formula": "C2H5CdN3O5S", "space_group": "P-1", "property": "lattice thermal conductivity", "of": {"temperature_K": 600}, "method": {"name": "the phonons' Boltzmann equation with three-phonon, four-phonon and isotope scattering, and wave-like tunnelling between branches, on forces from r²SCAN+rVV10", "program": "The DFT code, phono3py 4.13 and FourPhonon 1.3, with our own scripts for the force constants", "known_error": "In our tests near 300 K, some in PBEsol, crystals that were too anharmonic for this method or had imaginary modes came out at 0.3 to 4 times the measured value."}, "notes": ["An element's sites are numbered in the order in which the structure lists them.", "Wavevectors q are in the reciprocal axes of the conventional cell.", "The remaining notes are on the crystal's structure and ground state.", "The gap in r²SCAN+rVV10 is typically 20 to 30% too narrow, by our tests."], "caution": "Some of these results are doubtful; see the notes after them.", "values": {"conductivity_W_per_m_K": null}, "structure": {"cell": {"a": 5.517, "b": 7.774, "c": 9.347, "alpha": 77.82, "beta": 72.68, "gamma": 86.57}, "sites": [["Cd", "1a", 0, 0, 0], ["Cd", "1h", 0.5, 0.5, 0.5], ["C", "2i", 0.0034, 0.5663, 0.7706], ["C", "2i", 0.2958, 0.7301, 0.773], ["O", "2i", 0.2233, 0.2657, 0.5339], ["O", "2i", 0.2565, 0.9476, 0.1593], ["O", "2i", 0.2935, 0.6954, 0.3517], ["O", "2i", 0.3324, 0.137, 0.8034], ["O", "2i", 0.4615, 0.6811, 0.0841], ["N", "2i", 0.0889, 0.3419, 0.1208], ["N", "2i", 0.0951, 0.7629, 0.8824], ["N", "2i", 0.2468, 0.6084, 0.7011], ["H", "2i", 0.0379, 0.2763, 0.5642], ["H", "2i", 0.1065, 0.5262, 0.2558], ["H", "2i", 0.2704, 0.3395, 0.044], ["H", "2i", 0.2574, 0.1924, 0.6247], ["H", "2i", 0.4762, 0.7953, 0.7444], ["S", "2i", 0.4203, 0.7976, 0.1941]], "relaxed_in": "r²SCAN+rVV10", "starting_structure": "a measured one from the Crystallography Open Database"}, "ground_state": {"method": "r²SCAN+rVV10", "program": "dft", "energy_above_hull_meV_per_atom": 146, "magnetic_order": "none"}, "notes_on_the_results": {"notes": ["The conductivity isn't settled, since the calculation gives its phonons a mean width of 35.7% of their frequencies, counting none as over 100%, which is too wide for the method, whose limit is 8%. That width may be the method's error, since the crystal has stiff bonds, with phonons up to 3498 cm⁻¹, and where such bonds swing, as in a molecular ion, this method can overstate four-phonon scattering. Without four-phonon scattering, whose calculated rates are unsure once they are so high, the mean width would be 5.9%. The fitted force constants give no imaginary phonon.", "The solution itself came to 1.41 W/(m K), as a mean over directions. That and the figures below may be far off, and count as no values. In our tests, crystals that were too anharmonic mostly came out at 0.4 to 0.9 times their measured conductivities, but CuI at 4 times. The force constants were fitted to the forces in 142 randomly displaced supercells, with Born charges found by perturbation theory with r²SCAN.", "By direction, the solution came to 1.82 W/(m K) along a, 1.22 along b and 1.25 along c, and its principal values are 0.88, 1.40 and 1.94. The lowest lies 36° from the normal to a and c.", "The heat capacity is 2.65 MJ/(m³ K). In displacements as large as classical thermal motion's, the cubic forces are 19% of the harmonic ones. The strongest bonds set that figure, which says little of a loosely held atom. Over all the modes, most of which carry little heat, the phonons' widths are on average 35.7% of their frequencies, and would be 5.9% without four-phonon scattering. Four-phonon collisions make 57% of the scattering of those that carry the heat.", "Half of the heat is carried by phonons below 33 cm⁻¹, and nine tenths below 242, in a spectrum that reaches 3498 and whose widest gap runs from 1679 to 2922. Half is carried by free paths of over 1.7 nm, in modes that hold 0.38% of the heat capacity. Half is carried by phonons that are faster than 2.1 km/s, and half by those that live longer than 0.78 ps. These medians follow whichever modes still carry the heat, so more scattering can raise them. Those figures are of the mean over directions. In the worst one, half of the heat is carried by modes that hold 0.18% of the heat capacity, and the carriers' velocities have a median component that way of 1.9 km/s, and their lifetimes a median of 0.80 ps. In the best, those are 0.34%, 1.6 km/s and 0.62 ps.", "By frequency, in steps of 100 cm⁻¹ from zero, the shares of the heat are 78, 7, 9, 1, 0, 0 and 1%, with 4% above 700. By branch, counted from the lowest at each wavevector, the first 6 carry 17, 35, 16, 4, 2 and 1%, and the other 96 together 25%.", "These are the 8 modes with the largest shares of the heat on this mesh of 175 wavevectors, each with its number of equivalent wavevectors, its frequency, speed and lifetime, and their joint share: branch 3 at q = (0, 0, 1/5), ×2, 29 cm⁻¹, 3.8 km/s, 2.0 ps, 5.0%; branch 2 at q = (0, 1/5, 0), ×2, 22 cm⁻¹, 2.6 km/s, 3.4 ps, 4.8%; branch 2 at q = (0, 0, 1/5), ×2, 22 cm⁻¹, 3.3 km/s, 2.5 ps, 4.7%; branch 2 at q = (1/7, 0, 1/7), ×2, 25 cm⁻¹, 2.9 km/s, 2.4 ps, 4.0%; branch 2 at q = (1/7, 0, 12/35), ×2, 26 cm⁻¹, 3.0 km/s, 2.7 ps, 3.9%; branch 3 at q = (0, 1/5, 0), ×2, 26 cm⁻¹, 2.9 km/s, 1.8 ps, 3.2%; branch 2 at q = (1/7, 0, −2/35), ×2, 25 cm⁻¹, 2.7 km/s, 2.0 ps, 3.1%; branch 1 at q = (0, 0, 1/5), ×2, 16 cm⁻¹, 2.1 km/s, 3.9 ps, 3.0%. The modes nearest Γ also stand for the longer waves that the mesh misses, so their shares, and those of the lowest frequencies, depend on the mesh. The four-phonon rates are sampled at random, so the lifetime and share of a mode that is scattered mostly that way can be far off.", "It would be 22% higher without four-phonon scattering, the same with one isotope of each element, and the same by relaxation times, which treat every collision as resisting the flow. Tunnelling between modes gives 92% of it, or 1.3 W/(m K), which is left out of the shares of the heat above. In grains of 100 nm, whose walls scatter every phonon, it is 1.40 W/(m K), or 99% as much. That includes 1.3 W/(m K) of tunnelling, which was calculated again with the walls' scattering added to the modes' widths. Of the heat in those grains, tunnelling aside, half is carried below 35 cm⁻¹ and nine tenths below 244, and the lowest three branches carry 67%. With tunnelling, the conductivity within such a grain is 1.81 W/(m K) along a, 1.22 along b and 1.25 along c. Tunnelling isn't calculated again for the mean values without four-phonon scattering and with one isotope of each element, but is held at 1.3 W/(m K).", "By the fitted force constants, the lowest optical mode at Γ is 46 cm⁻¹, with 45% of its kinetic energy on Cd (29% on Cd1 and 16% on Cd2), 31% on O (15% on O2) and 10% on N; and the lowest mode of the waves that double the cell, at q = (0, 1/2, 1/2), is 17 cm⁻¹, with 53% of its kinetic energy on Cd (29% on Cd1 and 24% on Cd2), 28% on O and 11% on S. Under 40 cm⁻¹ the fit can be off by tens of cm⁻¹, and can hide a weak instability. A mode can be low because its atoms are heavy, so these shares needn't show which atom is held most loosely.", "At 600 K its phonons are strongly damped. Heat then also shifts their frequencies, which is left out, and can change the value by a third or more. The widths and the four-phonon share may be too high, and the conductivity too low, since the crystal has stiff bonds, with phonons up to 3498 cm⁻¹, and where such bonds swing, as in a molecular ion, this method can overstate four-phonon scattering. Hydrogen's zero-point motion is large, and its effect on the force constants is left out. In our test, r²SCAN gave LiH 1.5 times its measured conductivity, and NaH 3 times a pressed pellet's.", "In its harmonic spectrum, by frozen waves, a mode at Γ or on the zone's boundary is too soft, beside the calculation's noise, to be sure of its frequency or that it's real."]}, "run_times": {"this_property": ["Drawing of randomly displaced supercells: 10 s on 4 vCPUs (AMD EPYC).", "r²SCAN+rVV10 single point, 146 runs: from 6 s (102 atoms, 4 k-points) to 78 s (170 atoms, 6 k-points) on 16 vCPUs, summing to 44 min.", "r²SCAN DFPT permittivity and Born charges with their ground state (34 atoms, 32 k-points, further k-points of its own for the field's response): 24 s on 16 vCPUs (Intel Xeon).", "phono3py and FourPhonon, phonon Boltzmann transport with three-phonon scattering and randomly sampled four-phonon processes, after a fit of force constants to given forces (34 atoms, 175 three-phonon q-points): 28 min on 32 vCPUs (AMD EPYC).", "Together these used 27 vCPU-hours."]}}